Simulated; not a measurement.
{"formula": "NbSbF10", "space_group": "P-1", "property": "phonon spectrum", "method": {"name": "harmonic phonons by finite displacements in r²SCAN+rVV10", "program": "The DFT code for the forces and phonopy 4.13 for the interpolation, with our own scripts for the force constants and sums", "known_error": "In our tests of r²SCAN on insulators without moments, the highest optical frequency at Γ, without any longitudinal shift, was typically 1.3% from the measured one (91 crystals) and the entropy at 298 K 1.2% (62), with nine in ten within about 6 and 4%, but one soft polar mode was 30% too low."}, "notes": ["The force constants are from frozen waves at 8 distinct wavevectors, on a superlattice that is at least 11 Å across.", "The LO–TO splitting is from Born charges and ε∞ found by perturbation theory with r²SCAN.", "The optical frequencies at Γ are without the shift of the longitudinal modes.", "The sums over the modes are given whether or not the crystal survives to each temperature, and leave out anharmonicity and thermal expansion.", "An instability between the calculated wavevectors could be missed, as could a weak one to a uniform strain.", "The Debye temperature is that of a Debye spectrum with the same mean frequency, and can lie far from the usual one, which rests on the sound waves.", "The dispersion's lines are in the reciprocal axes of the conventional cell, and run from Γ up to the wave that doubles the primitive cell. A point with * is interpolated, which is least sure for the lowest branches, and can make a real mode imaginary. At ζ = 0 the longitudinal modes have their shift for that direction.", "Wavevectors q are in the reciprocal axes of the conventional cell.", "The values leave out spin–orbit coupling.", "The remaining notes are on the crystal's structure and ground state.", "The gap of a halide in r²SCAN+rVV10 is typically 25 to 35% too narrow, by our tests."], "caution": "Some of these results are doubtful; see the notes after them.", "values": {"has_imaginary_modes": false, "highest_frequency_cm-1": 780, "optical_frequencies_at_gamma_cm-1": [39, 44, 49, 56, 59, 62, 71, 74, 80, 88, 100, 112, 115, 133, 138, 140, 144, 144, 149, 156, 174, 177, 177, 180, 186, 188, 194, 198, 203, 210, 212, 221, 227, 229, 235, 243, 250, 261, 265, 269, 281, 283, 285, 295, 300, 309, 309, 322, 324, 490, 490, 540, 546, 633, 636, 663, 664, 681, 682, 689, 692, 694, 696, 714, 734, 734, 751, 761, 770], "highest_longitudinal_frequency_at_gamma_cm-1": 780, "frequencies_at_zone_boundary_cm-1": {"q = (0, 1/2, 0)": [22, 28, 33, 41, 55, 55, 58, 64, 72, 75, 80, 82, 96, 105, 109, 110, 121, 134, 139, 141, 146, 148, 157, 167, 170, 176, 183, 192, 194, 197, 201, 205, 214, 214, 223, 225, 239, 239, 254, 255, 268, 270, 271, 278, 280, 284, 300, 300, 310, 310, 322, 324, 489, 490, 542, 564, 637, 640, 664, 670, 680, 685, 691, 692, 700, 717, 719, 734, 734, 747, 767, 777], "q = (0, 0, 1/2)": [24, 29, 30, 34, 42, 42, 52, 63, 65, 71, 76, 77, 90, 100, 108, 118, 130, 135, 137, 141, 147, 156, 161, 172, 176, 178, 183, 186, 187, 191, 200, 201, 210, 215, 221, 230, 231, 244, 246, 253, 259, 264, 274, 280, 285, 287, 296, 300, 303, 312, 327, 329, 490, 490, 541, 547, 633, 637, 663, 664, 681, 682, 688, 691, 702, 705, 734, 734, 751, 755, 769, 772], "q = (0, 1/2, 1/2)": [27, 32, 41, 45, 47, 51, 55, 65, 78, 79, 80, 84, 94, 107, 108, 109, 121, 131, 133, 136, 146, 154, 161, 165, 172, 173, 178, 189, 196, 201, 204, 206, 211, 211, 225, 228, 237, 240, 241, 256, 267, 271, 275, 278, 280, 285, 292, 304, 305, 310, 326, 326, 490, 490, 549, 554, 633, 642, 665, 667, 681, 683, 686, 694, 705, 720, 734, 734, 738, 740, 762, 778], "q = (1/2, 1/2, 0)": [37, 48, 50, 52, 54, 58, 63, 68, 73, 77, 81, 83, 91, 97, 112, 114, 127, 130, 137, 141, 152, 153, 158, 161, 179, 180, 183, 184, 194, 197, 204, 208, 215, 222, 222, 223, 231, 234, 244, 250, 255, 269, 276, 280, 290, 292, 299, 300, 306, 308, 322, 325, 508, 512, 535, 544, 631, 632, 665, 669, 683, 683, 690, 691, 695, 697, 720, 732, 750, 756, 764, 777], "q = (1/2, 0, 0)": [38, 45, 48, 52, 52, 56, 59, 62, 80, 81, 83, 94, 102, 104, 113, 119, 122, 129, 136, 141, 145, 147, 155, 156, 176, 181, 183, 186, 200, 201, 209, 214, 221, 222, 225, 228, 228, 236, 240, 247, 251, 264, 271, 279, 289, 296, 298, 298, 306, 309, 322, 325, 504, 510, 536, 545, 631, 632, 665, 669, 684, 686, 690, 690, 696, 697, 721, 736, 752, 758, 768, 771], "q = (1/2, 0, 1/2)": [42, 44, 52, 53, 55, 55, 60, 65, 74, 79, 80, 96, 103, 104, 116, 117, 125, 127, 137, 138, 140, 148, 156, 158, 173, 180, 183, 187, 196, 203, 209, 212, 220, 223, 225, 227, 233, 237, 242, 248, 250, 261, 275, 279, 290, 292, 298, 300, 307, 308, 320, 325, 506, 509, 538, 540, 631, 632, 667, 667, 684, 685, 688, 692, 696, 705, 719, 731, 754, 759, 765, 774], "q = (1/2, 1/2, 1/2)": [42, 43, 48, 52, 56, 61, 64, 68, 71, 77, 81, 88, 89, 97, 112, 114, 129, 130, 136, 139, 151, 152, 158, 160, 172, 180, 185, 188, 191, 200, 205, 209, 217, 220, 223, 224, 229, 238, 246, 248, 254, 269, 275, 280, 293, 294, 298, 299, 306, 308, 319, 326, 509, 511, 537, 539, 631, 632, 665, 668, 681, 684, 688, 689, 694, 702, 724, 730, 754, 756, 764, 775]}, "dispersion_cm-1": {"(ζ, 0, 0)": {"ζ = 0": [0, 0, 0, 39, 44, 49, 57, 59, 63, 71, 74, 80, 88, 100, 112, 117, 133, 138, 141, 144, 149, 149, 172, 177, 177, 180, 180, 188, 188, 194, 198, 209, 212, 221, 223, 227, 235, 237, 243, 250, 261, 265, 280, 281, 283, 291, 295, 300, 309, 309, 323, 324, 490, 515, 540, 547, 634, 636, 663, 670, 681, 687, 692, 692, 694, 696, 718, 734, 751, 761, 770, 770], "ζ = 1/4*": [23, 27, 40, 45, 48, 57, 58, 65, 71, 75, 79, 82, 95, 102, 114, 120, 129, 135, 139, 141, 143, 145, 160, 164, 177, 180, 182, 190, 194, 203, 206, 209, 212, 221, 225, 227, 233, 236, 245, 247, 254, 268, 273, 280, 288, 294, 296, 300, 308, 309, 323, 325, 496, 514, 538, 546, 633, 633, 664, 669, 682, 687, 690, 691, 695, 696, 719, 744, 746, 762, 763, 773], "ζ = 1/2": [38, 45, 48, 52, 52, 56, 59, 62, 80, 81, 83, 94, 102, 104, 113, 119, 122, 129, 136, 141, 145, 147, 155, 156, 176, 181, 183, 186, 200, 201, 209, 214, 221, 222, 225, 228, 228, 236, 240, 247, 251, 264, 271, 279, 289, 296, 298, 298, 306, 309, 322, 325, 504, 510, 536, 545, 631, 632, 665, 669, 684, 686, 690, 690, 696, 697, 721, 736, 752, 758, 768, 771]}, "(0, ζ, 0)": {"ζ = 0": [0, 0, 0, 39, 44, 49, 58, 59, 63, 71, 74, 81, 88, 101, 112, 115, 133, 138, 143, 144, 149, 150, 157, 176, 177, 180, 180, 188, 188, 194, 198, 208, 212, 218, 227, 229, 235, 236, 250, 254, 265, 265, 269, 281, 283, 285, 300, 304, 309, 310, 322, 324, 490, 490, 540, 563, 636, 642, 663, 671, 681, 685, 692, 692, 694, 714, 717, 734, 734, 751, 770, 777], "ζ = 1/4*": [14, 19, 28, 38, 51, 55, 57, 61, 68, 71, 75, 82, 93, 102, 111, 112, 126, 138, 141, 143, 147, 148, 158, 172, 174, 179, 184, 187, 190, 194, 198, 207, 215, 217, 224, 226, 237, 240, 249, 256, 266, 268, 270, 280, 281, 284, 299, 303, 309, 310, 322, 324, 489, 490, 541, 563, 636, 641, 664, 671, 680, 685, 691, 692, 697, 716, 717, 734, 734, 749, 768, 777], "ζ = 1/2": [22, 28, 33, 41, 55, 55, 58, 64, 72, 75, 80, 82, 96, 105, 109, 110, 121, 134, 139, 141, 146, 148, 157, 167, 170, 176, 183, 192, 194, 197, 201, 205, 214, 214, 223, 225, 239, 239, 254, 255, 268, 270, 271, 278, 280, 284, 300, 300, 310, 310, 322, 324, 489, 490, 542, 564, 637, 640, 664, 670, 680, 685, 691, 692, 700, 717, 719, 734, 734, 747, 767, 777]}, "(0, 0, ζ)": {"ζ = 0": [0, 0, 0, 39, 44, 49, 59, 60, 65, 71, 74, 80, 88, 100, 112, 115, 133, 138, 141, 144, 145, 149, 156, 176, 177, 177, 180, 186, 188, 194, 198, 203, 211, 212, 222, 227, 235, 243, 247, 250, 262, 265, 270, 281, 283, 290, 295, 300, 309, 310, 324, 329, 490, 490, 540, 548, 634, 636, 663, 665, 681, 681, 692, 694, 696, 705, 734, 734, 751, 755, 770, 771], "ζ = 1/4*": [13, 17, 23, 40, 41, 46, 55, 62, 66, 70, 74, 80, 89, 100, 109, 117, 132, 136, 138, 142, 146, 153, 159, 173, 176, 179, 182, 185, 187, 194, 196, 203, 211, 214, 221, 228, 233, 244, 247, 251, 260, 264, 271, 281, 284, 289, 295, 300, 305, 311, 325, 329, 490, 490, 541, 547, 633, 637, 663, 665, 681, 682, 689, 692, 699, 705, 734, 734, 751, 755, 769, 771], "ζ = 1/2": [24, 29, 30, 34, 42, 42, 52, 63, 65, 71, 76, 77, 90, 100, 108, 118, 130, 135, 137, 141, 147, 156, 161, 172, 176, 178, 183, 186, 187, 191, 200, 201, 210, 215, 221, 230, 231, 244, 246, 253, 259, 264, 274, 280, 285, 287, 296, 300, 303, 312, 327, 329, 490, 490, 541, 547, 633, 637, 663, 664, 681, 682, 688, 691, 702, 705, 734, 734, 751, 755, 769, 772]}}, "density_of_states": {"bin_width_cm-1": 40, "percent_of_modes": [3, 12, 8, 9, 10, 11, 8, 9, 3, 0, 0, 0, 3, 3, 0, 3, 3, 9, 5, 3]}, "mean_frequency_cm-1": 312, "mean_frequency_by_element_cm-1": {"Nb": 259, "Sb": 245, "F": 325}, "debye_temperature_of_the_mean_frequency_K": 599, "widest_gap_cm-1": 160, "branch_groups": [{"branches": 50, "range_cm-1": [0, 311], "kinetic_energy_percent": {"F": 81}}, {"branches": 2, "range_cm-1": [319, 329], "kinetic_energy_percent": {"F": 95}}, {"branches": 2, "range_cm-1": [489, 518], "kinetic_energy_percent": {"F": 98}}, {"branches": 2, "range_cm-1": [535, 564], "kinetic_energy_percent": {"F": 97}}, {"branches": 2, "range_cm-1": [631, 645], "kinetic_energy_percent": {"F": 95}}, {"branches": 14, "range_cm-1": [663, 780], "kinetic_energy_percent": {"F": 83}}], "zero_point_energy_meV_per_atom": 58.1, "vibrational_free_energy_meV_per_atom": {"50 K": 57, "100 K": 54, "200 K": 40, "298 K": 17, "600 K": -90, "1000 K": -289}, "vibrational_entropy_J_per_K_mol_atoms": {"50 K": 3.4, "100 K": 9.0, "200 K": 18.6, "298 K": 26.0, "600 K": 41.2, "1000 K": 53.4}, "isochoric_heat_capacity_J_per_K_mol_atoms": {"50 K": 5.3, "100 K": 10.9, "200 K": 16.8, "298 K": 19.9, "600 K": 23.3, "1000 K": 24.3}, "isochoric_specific_heat_at_298_K_J_per_g_K": 0.59, "mean_on_site_force_constant_N_per_m": {"Nb": 757, "Sb": 810, "F": 178}, "rms_displacement_along_one_axis_at_298_K_Å": {"Nb": 0.13, "Sb": 0.129, "F": 0.172}, "rms_displacement_along_one_axis_at_0_K_Å": {"Nb": 0.043, "Sb": 0.04, "F": 0.072}, "rms_displacement_by_axis_at_298_K_Å": {"Nb": {"a": 0.116, "b": 0.132, "c": 0.142}, "Sb": {"a": 0.118, "b": 0.129, "c": 0.139}, "F": {"a": 0.164, "b": 0.173, "c": 0.178}}}, "structure": {"cell": {"a": 5.526, "b": 7.082, "c": 9.167, "alpha": 87.46, "beta": 74.67, "gamma": 79.64}, "sites": [["Nb", "2i", 0.1698, 0.3587, 0.2123], ["Sb", "2i", 0.4712, 0.2316, 0.6876], ["F", "2i", -0.0309, 0.8172, 0.8606], ["F", "2i", 0.0438, 0.3345, 0.4171], ["F", "2i", 0.2099, 0.4644, 0.7411], ["F", "2i", 0.2018, 0.5356, 0.0567], ["F", "2i", 0.2139, 0.0955, 0.6862], ["F", "2i", 0.258, 0.975, 0.3566], ["F", "2i", 0.2931, 0.5946, 0.3039], ["F", "2i", 0.4352, 0.197, 0.8955], ["F", "2i", 0.4837, 0.7017, 0.5154], ["F", "2i", 0.501, 0.2432, 0.1794]], "relaxed_in": "r²SCAN+rVV10", "starting_structure": "a measured one from the Crystallography Open Database"}, "ground_state": {"method": "r²SCAN+rVV10", "program": "dft", "energy_above_hull_meV_per_atom": 0, "magnetic_order": "none"}, "notes_on_the_results": {"notes": ["The zone's boundary is listed only where a wave doubles the cell. The softest mode there has 47% of its kinetic energy on F, 28% on Nb and 24% on Sb, and moves the atoms mostly along c. F moves furthest.", "The displacements are rough, since they rest on long waves that slide layers, chains or molecules past one another.", "The remaining notes are on the crystal's structure and ground state.", "The crystal's relaxation moved far from the starting structure.", "Its volume ends 10% smaller than in the measured structure from which it began. The calculation leaves out thermal and zero-point expansion."]}, "run_times": {"this_property": ["r²SCAN+rVV10 single point, 334 runs: from 5 s (24 atoms, 32 k-points) to 37 s (48 atoms, 16 k-points) on 16 vCPUs, summing to 1.7 h.", "r²SCAN DFPT permittivity and Born charges with their ground state (24 atoms, 32 k-points, further k-points of its own for the field's response): 16 s on 16 vCPUs (AMD EPYC).", "phonopy, phonon spectrum and thermal properties from given force constants (24 atoms): 34 s on 4 vCPUs (Intel Xeon).", "phonopy, phonon density of states from given force constants (24 atoms): 12 s on 4 vCPUs (Intel Xeon).", "phonopy, phonon dispersion from given force constants (24 atoms): 3 s on 4 vCPUs (Intel Xeon).", "Together these used 28 vCPU-hours."]}}